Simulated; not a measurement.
{"formula": "La6TaO12", "space_group": "R-3", "property": "orbital make-up of the electronic states", "method": {"name": "r²SCAN, with Löwdin's projections of the states", "program": "our DFT code", "known_error": "In our tests on 61 crystals, our DFT code and VASP agreed within 0.05 eV on a centre and 1 point on a share nine times in ten, but another choice of orbitals often changes a share by 10 to 60% of itself, and typically moves a centre by 0.1 eV, or by 0.3 for an early metal's d and 0.7 for a metal's p."}, "notes": ["Our DFT code projects the states on free atoms' orbitals, made orthogonal by Löwdin's method, and our own script averages over energy, so counts and shares are approximate.", "A shell's centre is the mean energy of the middle 80% of its filled states, over all its element's atoms, and its marks are the means around their 10% and 90% points. Its count includes its share of the bonds, so a formally empty shell has one too.", "What a shell has below the lowest energy that is counted, as in the 2s bands of N, O and F, is left out, so its count can be short.", "Energies are from the Fermi level, and states are counted down to −12 eV. A shell may have gaps between its marks, so its centre is a mean and needn't be a level. Weight in a distant band can pull a mark far out, and the centre too.", "Densities of states are of both spins, and are converged to about 5%, except beside narrow peaks and in dips. Those at the Fermi level are averaged over about 0.1 eV, so beside a steep edge they take in its tail.", "The rest of the states lies in shells that aren't named, such as most elements' outer s, or in no orbital, as between the atoms. Most metals' empty p shells aren't projected on, so their neighbours' counts and shares take in part of that weight.", "The d shell of La is wide enough to take in part of the neighbours' states, so its weight in the filled states and at the Fermi level can be too high.", "The f shell of La is empty in the free atom, so its count is mixed in from other states, and its weight in the filled states and at the Fermi level depends much on the projection.", "These states are calculated without spin–orbit coupling, which would split Ta 5d.", "The remaining notes are on the crystal's structure and ground state.", "Without a U, r²SCAN can turn an insulating oxide or halide with moments into a metal.", "r²SCAN can give a metal moments that are too large, or that the real one lacks, and can choose the wrong order."], "structure": {"cell": {"a": 10.331, "c": 9.914}, "sites": [["La", "18f", 0.0526, 0.2601, 0.6536], ["Ta", "3a", 0, 0, 0], ["O", "18f", 0.039, 0.2275, 0.404], ["O", "18f", 0.0408, 0.1833, 0.8934]], "relaxed_in": "r²SCAN", "starting_structure": "a calculated one from the Alexandria database"}, "values": {"filled_shells": {"La 5d": {"electrons_per_atom": 1.1, "centre_eV": -1.94, "lower_mark_eV": -3.1, "upper_mark_eV": -0.7}, "La 4f": {"electrons_per_atom": 0.2, "centre_eV": -0.99, "lower_mark_eV": -2.3, "upper_mark_eV": -0.3}, "Ta 5d": {"electrons_per_atom": 2.3, "centre_eV": -3.03, "lower_mark_eV": -3.4, "upper_mark_eV": -2.1}, "O 2p": {"electrons_per_atom": 4.8, "centre_eV": -1.42, "lower_mark_eV": -3.0, "upper_mark_eV": -0.3}}, "states_at_the_fermi_level_per_eV_per_atom": 0.52, "mean_states_per_eV_per_atom_in_ranges_from_the_fermi_level": {"−1.5 to 0 eV": 1.26, "−0.3 to 0 eV": 0.86, "0 to 0.3 eV": 0.17, "0 to 1.5 eV": 0.034}, "shares_at_the_fermi_level_percent": {"O 2p": 88, "La 4f": 5, "La 5d": 2, "the rest": 5}, "states_at_the_fermi_level_per_eV_per_atom_of_its_element": {"La 5d": 0.037, "La 4f": 0.083, "Ta 5d": 0.009, "O 2p": 0.73}}, "ground_state": {"method": "r²SCAN", "program": "our DFT code", "energy_above_hull_meV_per_atom": 50, "magnetic_order": "ferromagnetic"}, "notes_on_the_results": {"notes": ["Within 1.5 eV of the Fermi level the density of states, per eV and atom and averaged over about 0.1 eV, is highest (1.79) at −0.55 eV. It stays above half of that from −2.48 to −0.18 eV. Within 1.5 eV of the Fermi level it is lowest (0.000) at the upper end of that range.", "The remaining notes are on the crystal's structure and ground state.", "The ground state's Fermi level lies less than 0.1 eV below a gap of about 4.3 eV, with 1 hole between them for every 19 atoms."]}, "run_times": {"this_property": ["Our DFT code, r²SCAN single point with density of states (19 atoms, 6×6×6 k-mesh, 10×10×10 k-mesh for the density of states, spin-polarised): 1.9 min on 16 vCPUs (Intel Xeon)."]}}